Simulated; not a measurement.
{"formula": "Ca2PdAuAs2", "space_group": "P-6m2", "property": "surface energy and work function", "of": {"face": "(0 0 0 1)", "terminations": ["half a plane of Ca, with PdAs at 1.98 Å beneath it as cut", "half a plane of Ca, with AuAs at 2.14 Å beneath it as cut"]}, "method": {"name": "r²SCAN on a slab", "program": "dft", "known_error": "In our r²SCAN tests, work functions were 0.2 eV too low on average and up to 0.7 (37 faces of 16 crystals), and five elements' mean surface energies within 21% of measurement; compounds' are untested."}, "notes": ["The surface stress is rough: in our test on one face of a metal, it went from 0.8 to 1.9 N/m with the mesh and the thickness.", "The cut leaves half of one plane on each side, and a face that ends in a whole plane can have very different values.", "The cut breaks 18.7 Ca–As (3.17 to 3.28 Å) and 9.4 Ca–Pd (3.17 Å) bonds per nm², for the two new faces together.", "The slab's two sides differ, so its energy and stress are their means, and any pair of numbers is in the order of the terminations.", "The slab is bare and stoichiometric. A learned potential (PET-OMat) chose its cut and starting positions, from which r²SCAN relaxed it, with its middle held. A reconstruction may have been missed, and no other thickness was tried.", "The values leave out spin–orbit coupling."], "values": {"mean_surface_energy_J_per_m2": 1.02, "work_function_eV": [2.06, 1.84], "mean_tensile_surface_stress_averaged_over_directions_N_per_m": -0.7, "outer_atoms_move_out_from_slab_middle_A": [{"Ca": -0.4}, {"Ca": -0.57}]}, "structure": {"cell": {"a": 4.302, "c": 8.229}, "sites": [["Ca", "2g", 0, 0, 0.2401], ["Pd", "1c", "1/3", "2/3", 0], ["Au", "1f", "2/3", "1/3", 0.5], ["As", "1d", "1/3", "2/3", 0.5], ["As", "1e", "2/3", "1/3", 0]], "relaxed_in": "r²SCAN", "starting_structure": "a calculated one from the Open Quantum Materials Database", "slab": {"atoms": 24, "thickness_A": 16.5, "surface_cell": {"a": 4.3, "b": 7.45, "gamma": 90.0}}}, "ground_state": {"method": "r²SCAN", "program": "dft", "energy_above_hull_meV_per_atom": 0, "magnetic_order": "none"}, "notes_on_the_results": {"notes": ["Another cut of this face gives 1.15 J/m², as the mean of its two sides.", "Another cut of this face gives 1.06 J/m²."]}, "run_times": {"this_property": ["The learned potential PET-OMat, first guess at the structure, which DFT may not use (6 atoms): 11 s on 4 vCPUs (AMD EPYC).", "The learned potential PET-OMat, screening and relaxations of candidate slabs, 3 runs (at most 112 atoms): from 49 s (1 face) to 6.7 min (13 faces) on 16 vCPUs (AMD EPYC), summing to 9.4 min.", "r²SCAN relaxation in a fixed cell, 7 runs (cell with vacuum): from 20 s (12 atoms, 81 k-points, 4 steps) to 4.2 min (48 atoms, 25 k-points, 8 steps) on 16 vCPUs (Intel Xeon), summing to 16 min.", "r²SCAN single point, 9 runs: from 26 s (12 atoms, 832 k-points) to 2.7 min (48 atoms, 49 k-points, cell with vacuum) on 16 vCPUs (Intel Xeon), summing to 13 min.", "r²SCAN single point, 4 runs: from 32 s (6 atoms, 1,352 k-points) to 2.6 min (6 atoms, 1,560 k-points) on 4 vCPUs (Intel Xeon), summing to 5.7 min.", "Together these used 11 vCPU-hours.", "These runs were for 7 cuts of its faces together."]}}